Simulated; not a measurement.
{"formula": "GaAlN2", "space_group": "P3m1", "property": "band gap", "method": {"name": "HSE06, without phonons or spin–orbit coupling, but for the values that name the coupling", "program": "dft"}, "values": {"band_gap_eV": 4.21, "gap_type": "direct", "valence_top_at": "Γ", "conduction_bottom_at": "Γ", "least_direct_gap_eV": 4.21, "band_gap_with_spin_orbit_eV": 4.2}, "structure": {"cell": {"a": 3.143, "c": 5.093}, "sites": [["Ga", "1a", 0, 0, 0], ["Al", "1b", "1/3", "2/3", 0.498], ["N", "1a", 0, 0, 0.3852], ["N", "1b", "1/3", "2/3", 0.8698]], "relaxed_in": "r²SCAN", "starting_structure": "a calculated one from the Materials Project"}, "ground_state": {"method": "r²SCAN", "program": "dft", "energy_above_hull_meV_per_atom": 8, "band_gap_eV": 3.4, "magnetic_order": "none"}, "notes_on_the_results": {"notes": ["The gap with spin–orbit coupling is HSE06's, less the 0.01 eV that the coupling takes from the gap in r²SCAN on this structure."], "on_the_method": {"known_error": "In our tests on crystals other than halides to which it gave 4 to 6 eV, HSE06 missed 14 measured band gaps by 0.4 eV on average, nearly always too narrow, and 28 edges of absorption by as much, either way."}}, "run_times": {"this_property": ["HSE06 single point (4 atoms, 144 k-points): 5 s on 16 vCPUs (AMD EPYC).", "r²SCAN+SOC single point with band energies (4 atoms, 243 k-points, with a search for the band edges): 29 s on 4 vCPUs (Intel Xeon).", "Together these used 3.3 vCPU-minutes.", "Of these, the runs added for a study of the band edges with spin–orbit coupling used 1.9 vCPU-minutes."]}}